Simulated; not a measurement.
{"formula": "Rb3Dy2TmO6", "space_group": "C2/m", "property": "electric field gradients and quadrupole couplings", "method": {"name": "r²SCAN", "program": "our DFT code", "known_error": "In our tests on 74 crystals, 83 quadrupole couplings of various elements lay typically 10% from the measured ones, and within 25% four times in five, though small ones can be far off."}, "notes": ["The gradients are for atoms at rest. Vzz is the tensor's principal value of largest size. A coupling is the size of eQVzz/h, for the isotope's tabulated quadrupole moment Q (Stone, IAEA, INDC(NDS)-0833, 2021). A site's number counts its element's sites in the structure's order.", "Any hyperfine field from the 4f moments of Dy and Tm is left out.", "The remaining notes are on the crystal's structure and ground state.", "Dy and Tm are calculated as trivalent, with their 4f electrons held in the core, so those moments and levels are left out. Their PAW files are pslibrary's, regenerated with an added f projector that was set by agreement with VASP.", "Tm's empty 4f level may really lie below the conduction band, and narrow the gap.", "The gap in r²SCAN is usually too narrow, unless a real 4f level lies inside it."], "structure": {"cell": {"a": 5.986, "b": 10.368, "c": 6.8, "beta": 107.06}, "sites": [["Rb", "2a", 0, 0, 0], ["Rb", "4g", 0, 0.3336, 0], ["Dy", "4h", 0, 0.1667, 0.5], ["Tm", "2d", 0, 0.5, 0.5], ["O", "4i", 0.2294, 0, 0.6749], ["O", "8j", 0.2227, 0.3356, 0.6748]], "relaxed_in": "r²SCAN", "starting_structure": "a calculated one from the Alexandria database"}, "values": {"sites": {"Rb1": {"Vzz_1e21_V_per_m2": -13.3, "asymmetry": 0.01, "Vzz_axis": "at 42° to its shortest bond (to O)", "isotope": "87Rb", "quadrupole_coupling_size_MHz": 42.8, "highest_NQR_line_MHz": 21.4}, "Rb2": {"Vzz_1e21_V_per_m2": -13.2, "asymmetry": 0.01, "Vzz_axis": "at 42° to its shortest bond (to O)", "isotope": "87Rb", "quadrupole_coupling_size_MHz": 42.7, "highest_NQR_line_MHz": 21.4}, "Dy": {"Vzz_1e21_V_per_m2": null}, "Tm": {"Vzz_1e21_V_per_m2": null}, "O1": {"Vzz_1e21_V_per_m2": 0.22, "asymmetry": 0.68, "isotope": "17O", "quadrupole_coupling_size_MHz": 0.134, "highest_NQR_line_MHz": 0.038}, "O2": {"Vzz_1e21_V_per_m2": 0.22, "asymmetry": 0.66, "isotope": "17O", "quadrupole_coupling_size_MHz": 0.137, "highest_NQR_line_MHz": 0.038}}}, "ground_state": {"method": "r²SCAN", "program": "our DFT code", "energy_above_hull_meV_per_atom": 2, "magnetic_order_without_4f_moments": "none"}, "notes_on_the_results": {"notes": ["In 10²¹ V/m², Vzz comes out as +19.5 (asymmetry 0.00) at Dy and +18.1 (asymmetry 0.00) at Tm. That isn't given as a value, since the 4f electrons are frozen as a round shell, which leaves out their own gradient."]}, "run_times": {"this_property": ["Our DFT code, r²SCAN single point with electric field gradients (12 atoms, 192 k-points): 19 s on 4 vCPUs (Intel Xeon)."]}}